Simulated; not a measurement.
{"film": "amorphous In–Ga–Zn oxide (In:Ga:Zn = 1:4:1)", "defect": "one added Cl", "series": "Added Cl atoms in amorphous In–Ga–Zn oxide (In:Ga:Zn = 1:4:1), from site to site", "method": "Plane-wave PAW DFT in our DFT code, at the one k-point (¼, ¼, ¼) and at the film's own fixed lattice. r²SCAN found the structures, with the middle of a smooth cutoff at 330 eV in the searches and then at 540 eV. HSE06, DD-PBE0 and HISS are single points at those structures, at 510 eV. DD-PBE0 has 1/ε∞ = 0.294 of exact exchange, by the film's calculated ε∞, and HISS is a double range-separated hybrid. An even number of electrons was relaxed without spin, and then tested for a lower magnetic state in r²SCAN, but not in the hybrids. \"HSE06, relaxed\" is no single point, but has each structure converged again in HSE06. At each charge DFT relaxed starting structures about the site. Where a first round of those gave a form of the wanted sort, with an even number of electrons, a learned potential proposed more. The lowest form of that sort was taken, which needn't be the lowest in the cell. Where hops were searched, it then settled, step by step, into any lower minimum that it reaches with its charge kept, either over less than 0.2 eV or, if that minimum is no hop away, by a way no higher than its lowest hop. The film wasn't annealed about it. Only the ion Cl⁻ was searched, between the film's atoms or in the place of an O that it pushes out. The first starts lay within about 3.5 Å of the chosen O, and were followed wherever they relaxed to. A formation energy has the Fermi level at the same method's conduction edge, counts Cl from ½Cl₂ at rest, and has Kumagai and Oba's correction for a charge's images. The edges are from a 2×2×2 mesh through Γ. Electrons that spread over more than a quarter of the atoms are the band's, and give no value. Atoms' charges and spins, lengths and harmonic wavenumbers are r²SCAN's, the last with all but the defect's own atoms held. A free energy adds the ideal gases, those atoms' modes and an O₂'s spin states, less the chosen O's three modes for each O of the film that those atoms include or replace, and no other change in the film's vibrations or edges. To see whether the glass itself had relaxed, each of r²SCAN's forms was undone and relaxed, which can miss a gain. A form one hop away wasn't, and may include one. It's the end of a hop that was recorded, and others may end lower. In, Ga and Zn count as bonded to O, F or N within 2.65, 2.35 and 2.5 Å, and to Cl within 0.35 more. Two anions are bonded within 2.1 Å, or 2.3 with Cl. A metal's count of O leaves out an added O₂. Its bond to O is broken or made if it passes that length by 0.15 Å on both sides. Coordinates are in Å from the middle of the defect's anions, or from the O that has most of a lone hole, as are a form's distances to the chosen site and to other forms. The film's change leaves out any atom that is added or taken out, with its bonds.", "film's_making": "The film is modelled by 8 cubic, periodic and stoichiometric cells of 174 atoms, with no surface and no hydrogen of their own. A learned potential cooled each from a melt, at 10 K/ps from 1,900 to 700 K, at no pressure. r²SCAN relaxed the cells to zero pressure, though a cube keeps a shear stress of about 1 GPa, and aged them: it put a vacancy (neutral, and +2) or a proton at each O, or a hydride beside each metal atom, relaxed, undid that and relaxed again, and kept any form that was over 0.04 eV lower with no O–O or metal–metal bond. A wider search can still find lower ones. A sputtered or ALD film isn't made so, and its structure may differ.", "known_errors": "At 30 sites of ten such defects in three compositions, r²SCAN's search was repeated with up to twice the starts and other random shakes. Of their 55 forms, 51 kept their energy within 0.05 eV. The other four differed by 0.3 to 0.5 eV (20 to 35% of r²SCAN's mean gap), two each way, so a search can miss a lower form. In cells four times as large, relaxed again in r²SCAN at the lower cutoff and with no new search, 55 formation energies moved by 0.13 eV, and 39 levels by 0.12 (root mean squares; both about 9% of that gap). Those of charged added O, of two holes and of two trapped electrons moved by up to 0.5. At the same structures, 16 r²SCAN levels differed in VASP by 0.04 eV, and 47 formation energies by 0.08 (root mean squares; 3 and 6% of that gap).", "lab_check": "No energy or level of this defect in an amorphous film was compared with a measurement, so those and their trends with composition are unchecked. In crystals, the enthalpies of making ZnCl₂, GaCl₃ and InCl₃ from their metals' oxides and Cl₂, with O₂ given off, were compared with measured ones, at 298 K and with r²SCAN's harmonic modes. HSE06's were 0.06 eV off for each Cl (a root mean square; 25% of these small enthalpies), within our bar of 0.2 eV, r²SCAN's 28%, DD-PBE0's 24% and HISS's 9%. HSE06's changes between metals were off by 12% of the measured changes, within our bar of 50%. None has dispersion, which would lower these open crystals, so errors may cancel there. HSE06's gap of amorphous InGaZnO₄ is 21% under measured ones, and DD-PBE0's and HISS's are 8 to 9% over.", "cell": {"atoms": "In12 Ga48 Zn12 O102", "side_Å": 12.82, "film's_density_g/cm³": 5.53}, "site": "cell 2, site 164, an O that was chosen at random, apart from its cell's others", "cell's_gap_eV": {"r²SCAN": 1.83, "HSE06": 2.99, "DD-PBE0": 4.13, "HISS": 3.94, "HSE06, relaxed": 3.02}, "calculated_static_permittivity_in_the_correction": 11.9, "charges": [{"charge": "−1", "starting_structures": "54", "it_is": "a chloride ion", "its_anions": [{"atom": "Cl", "its_metals_(and_how_many_O_each_has)": "Ga at 2.29 Å (4 O)", "Bader_charge_e": -0.66}], "from_the_chosen_site_Å": 3.54, "film's_change": {"furthest_move": "O by 1.47 Å", "move_over_0.5_Å": "2 O", "bonds_broken": "1 In–O", "bonds_made": "2 In–O"}, "atoms_within_3.5_Å_xyz": "Cl 0.00 0.00 0.00; Ga -0.91 -0.85 1.93; O 0.96 -1.60 2.06; Ga 2.32 -0.49 1.56; O 1.31 2.72 -0.33; O -0.71 -0.78 -2.95; Zn 0.53 -3.02 0.76; O -2.60 -0.03 1.85; O -1.97 2.45 -0.95; O -1.26 -2.66 1.52; O 2.27 -0.42 -2.43; O -0.55 2.33 2.36; O -3.13 -0.31 -1.38; Ga 0.34 3.26 1.08; O 2.27 1.12 2.41", "its_own_atoms'_wavenumbers_cm⁻¹": [288, 147, 122], "formation_energy_eV": {"r²SCAN": -0.79, "HSE06": -0.68, "DD-PBE0": -1.24, "HISS": -1.28, "HSE06, relaxed": -0.71}, "of_which_the_images'_correction_in_r²SCAN_eV": 0.11, "to_add_for_a_free_energy_eV": {"against": "1 bar of Cl₂", "100 °C": 0.33}}], "note_on_the_runs": "A run of rough relaxations has up to four, with the time of all and the steps of the longest.", "run_times": ["rough r²SCAN relaxations of a search, in our DFT code, 16 runs (174 to 175 atoms): 79 to 2,840 s each on 4 vCPUs (AMD EPYC, Intel Xeon).", "relaxations with a learned potential, and not DFT (175 atoms): 8 s on one shared H100.", "r²SCAN relaxation and single point, in our DFT code, 2 runs (174 to 175 atoms): 178 to 365 s each on 8 vCPUs (AMD EPYC, Intel Xeon).", "single points in HSE06, DD-PBE0, HISS, with the search for lower states, in our DFT code, 2 runs (174 to 175 atoms): 40 to 41 s each on one H100.", "HSE06 relaxation and single point, in our DFT code, 2 runs (174 to 175 atoms): 22 to 23 s each on one H100.", "r²SCAN force constants by finite differences, in our DFT code, 2 runs (174 to 175 atoms): 223 to 613 s each on 8 vCPUs (AMD EPYC, Intel Xeon).", "the molecule Cl₂ in each method, with its modes, in our DFT code (2 atoms): 507 s on 8 vCPUs (Intel Xeon).", "rough r²SCAN relaxations of a search, in our DFT code (174 atoms): 54 s on 8 vCPUs (AMD EPYC).", "single points in r²SCAN, HSE06, DD-PBE0, HISS, with the search for lower states, in our DFT code (174 atoms): 160 s on one H100.", "single points in HSE06, with the search for lower states, in our DFT code (174 atoms): 41 s on one H100."]}